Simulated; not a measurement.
{"material": "amorphous Sc₀.₉Nd₀.₁O₁.₂₉N₀.₁₄ on GaN", "family": "amorphous insulators on GaN and silicon carbide", "design": {"channel": "GaN", "host": "Sc", "guest": "Nd", "share": 0.1, "nitrogen": 0.1}, "what": "one cell of amorphous Sc₀.₉Nd₀.₁O₁.₂₉N₀.₁₄", "formula": "Nd4Sc38N6O54", "method": "Quenched from the melt with the learned potential PET-MAD, which also gave the vibrations, and relaxed with its cell in r²SCAN (our DFT code). The gap with vibrations is from one snapshot, so its difference from the gap at rest is noisy. A gap is at Γ. It passes over one filled level for every 20 anions, and up to as many empty ones that are spread over fewer than ten atoms. The optical permittivity is from r²SCAN in VASP.", "check_against_measurements": {"summary": "Barriers for holes were compared with 18 photoemission values from three groups, mostly of simple oxides on GaN. A change of insulator within one group's values was 0.63 eV off, against 1.03 eV for predicting no change, but among the metal oxides alone it was hardly better than predicting no change. Barriers for electrons failed the same check (1.6 eV off, no better than no change), and oxynitrides, the interface's own dipole and the other properties are unchecked.", "properties": {"barrier for holes": {"bar": "missed, with an error in a change of 0.63 eV, where 0.5 was allowed and predicting no change gives 1.03", "least_change_taken_as_resolved": "0.65 eV"}}, "failed": {"barrier for electrons": "an error in a change of 1.63 eV, against a bar of 0.50 and 1.60 for predicting no change"}}, "known_limit": "Against 12 measured cases on GaN and SiC, ten of this method's conduction edges were within about 0.8 eV, as often high as low. MgO's was about 3 eV too low, and that of an oxide of Al and Ti 1.5 eV too high. So a change in the barrier for electrons between insulators was no better than predicting none. Where our DFT code holds a lanthanide's 4f shell in the core, it uses pslibrary's PAW files with an added f projector. That projector was set by agreement with VASP, so a repeat in VASP isn't wholly independent.", "caveats": ["The learned potential treated Nd as La. DFT has Nd with its 4f shell in the core, so the edges leave out any 4f levels.", "By our own rule, a cell is partly crystallised if its cations' strongest Bragg peak is over half a perfect crystal's. Glassy ones have 0.15 to 0.4 of it, and some lie between.", "The hybrid's gaps of these glasses can miss those of real films by about 2 eV either way. Silica's is 9.9 eV against a measured 8.9 (Afanas'ev and Stesmans, 2000), and MgO's barriers on GaN are 2.3 eV for holes and 0.1 for electrons, against a measured 1.2 and 2.8 (Supardan and colleagues, 2019)."], "quench_ps": 13.8, "partly_crystallised": false, "gap_ev": {"r2scan": 3.342, "hse06": 4.278, "dielectric_dependent_pbe0": 4.819, "dielectric_dependent_pbe0_with_vibrations": 4.781}, "cations": {"Nd": {"anions_around": 7.0, "median_bond_angstrom": 2.495}, "Sc": {"anions_around": 5.605, "median_bond_angstrom": 2.11}}, "largest_force_left_ev_angstrom": 0.031, "structure_from_learned_potential": {"lattice_angstrom": [[11.073, 0.0, 0.0], [0.0, 11.073, 0.0], [0.0, 0.0, 11.073]], "sites_fractional": [["Sc", 0.41, 0.7878, 0.5111], ["O", 0.3254, 0.6448, 0.9202], ["Sc", 0.3671, 0.4613, 0.5176], ["O", 0.2255, 0.4957, 0.6461], ["Sc", 0.9541, 0.9397, 0.7059], ["O", 0.1121, 0.8312, 0.042], ["N", 0.8777, 0.8639, 0.8662], ["O", 0.1448, 0.9672, 0.7323], ["O", 0.8919, 0.1589, 0.2364], ["Sc", 0.7302, 0.019, 0.826], ["Nd", 0.2148, 0.7477, 0.7469], ["Sc", 0.7473, 0.8381, 0.2826], ["O", 0.367, 0.1477, 0.7472], ["O", 0.4381, 0.6105, 0.4594], ["Sc", 0.0031, 0.7777, 0.1974], ["O", 0.8104, 0.972, 0.3947], ["O", 0.7837, 0.1896, 0.4732], ["Sc", 0.4474, 0.267, 0.1834], ["Sc", 0.969, 0.0484, 0.3702], ["O", 0.4345, 0.8287, 0.0921], ["O", 0.5177, 0.4261, 0.8498], ["O", 0.7747, 0.6595, 0.5135], ["Sc", 0.0797, 0.4328, 0.5402], ["Sc", 0.5118, 0.2452, 0.8115], ["Sc", 0.4688, 0.7729, 0.9267], ["O", 0.2156, 0.444, 0.4072], ["Sc", 0.9548, 0.6828, 0.5064], ["Sc", 0.8785, 0.2757, 0.8465], ["O", 0.3857, 0.9762, 0.5777], ["O", 0.0631, 0.3534, 0.2132], ["O", 0.6584, 0.6757, 0.2649], ["O", 0.8043, 0.3344, 0.6937], ["N", 0.6037, 0.0984, 0.7083], ["O", 0.1397, 0.1195, 0.9899], ["Sc", 0.4992, 0.9768, 0.3384], ["Nd", 0.2599, 0.9175, 0.1754], ["O", 0.7681, 0.9081, 0.6549], ["Nd", 0.9568, 0.0023, 0.0269], ["Sc", 0.7806, 0.4905, 0.6098], ["Sc", 0.1576, 0.3022, 0.0525], ["Sc", 0.927, 0.2091, 0.5962], ["O", 0.4845, 0.7779, 0.6974], ["Sc", 0.7264, 0.1122, 0.2985], ["N", 0.8506, 0.8498, 0.1277], ["O", 0.8292, 0.6179, 0.95], ["Sc", 0.7485, 0.7861, 0.9878], ["Sc", 0.5981, 0.3081, 0.4307], ["Sc", 0.1324, 0.5251, 0.2526], ["Sc", 0.6645, 0.7629, 0.6221], ["O", 0.7281, 0.4344, 0.4397], ["O", 0.0495, 0.3157, 0.6897], ["O", 0.4642, 0.4429, 0.1245], ["O", 0.4133, 0.0627, 0.2018], ["O", 0.7982, 0.144, 0.964], ["O", 0.2607, 0.3462, 0.8968], ["O", 0.2547, 0.1396, 0.4691], ["O", 0.4181, 0.3231, 0.3682], ["O", 0.8964, 0.1119, 0.7512], ["N", 0.6372, 0.9757, 0.2158], ["O", 0.5901, 0.655, 0.9869], ["O", 0.7635, 0.3856, 0.9519], ["O", 0.0119, 0.6052, 0.1315], ["Sc", 0.1339, 0.4308, 0.8013], ["Sc", 0.1686, 0.6537, 0.0277], ["O", 0.9026, 0.7338, 0.3401], ["Sc", 0.9164, 0.6779, 0.7986], ["O", 0.5588, 0.1209, 0.4391], ["O", 0.0735, 0.941, 0.2787], ["Sc", 0.2173, 0.2702, 0.3479], ["Sc", 0.6889, 0.2596, 0.0582], ["O", 0.3415, 0.92, 0.8684], ["O", 0.2292, 0.7996, 0.5481], ["Sc", 0.4146, 0.1605, 0.5604], ["O", 0.3876, 0.837, 0.3374], ["O", 0.6335, 0.2599, 0.2415], ["O", 0.2186, 0.4843, 0.0841], ["O", 0.0299, 0.2696, 0.4448], ["O", 0.9849, 0.5201, 0.398], ["O", 0.0817, 0.6118, 0.858], ["O", 0.2162, 0.688, 0.2154], ["Sc", 0.9157, 0.3301, 0.3098], ["Sc", 0.3806, 0.469, 0.968], ["O", 0.7227, 0.6148, 0.7359], ["O", 0.0095, 0.3672, 0.9421], ["Sc", 0.9055, 0.4855, 0.0471], ["N", 0.6062, 0.9089, 0.9101], ["Sc", 0.5329, 0.0043, 0.0655], ["O", 0.8211, 0.4446, 0.2007], ["Sc", 0.6636, 0.5286, 0.8876], ["Sc", 0.2386, 0.0691, 0.8499], ["Sc", 0.7868, 0.5727, 0.3312], ["Nd", 0.4567, 0.6469, 0.2266], ["N", 0.5322, 0.1915, 0.9964], ["O", 0.4896, 0.3318, 0.5882], ["O", 0.9543, 0.5419, 0.636], ["O", 0.0044, 0.7709, 0.6583], ["Sc", 0.4738, 0.9651, 0.7447], ["O", 0.5927, 0.869, 0.4845], ["O", 0.0137, 0.0354, 0.544], ["Sc", 0.6893, 0.0345, 0.5491], ["Sc", 0.1972, 0.9806, 0.5534], ["O", 0.2685, 0.2438, 0.1816]]}, "structure_after_r2scan": {"lattice_angstrom": [[11.156, -0.027, 0.12], [-0.027, 10.924, -0.292], [0.12, -0.292, 11.132]], "sites_fractional": [["Sc", 0.4217, 0.7914, 0.509], ["O", 0.3237, 0.6415, 0.9084], ["Sc", 0.3562, 0.4744, 0.5048], ["O", 0.2202, 0.5198, 0.6353], ["Sc", 0.9625, 0.9368, 0.7073], ["O", 0.1096, 0.8339, 0.0475], ["N", 0.8804, 0.8665, 0.8696], ["O", 0.1498, 0.9644, 0.729], ["O", 0.8713, 0.1616, 0.224], ["Sc", 0.738, 0.01, 0.8326], ["Nd", 0.2197, 0.7411, 0.7358], ["Sc", 0.7304, 0.8393, 0.291], ["O", 0.3775, 0.1396, 0.7751], ["O", 0.4373, 0.6144, 0.44], ["Sc", 0.9863, 0.7835, 0.1987], ["O", 0.8071, 0.9718, 0.395], ["O", 0.8152, 0.1811, 0.4774], ["Sc", 0.4459, 0.2791, 0.1726], ["Sc", 0.9632, 0.0626, 0.3752], ["O", 0.4279, 0.8281, 0.0894], ["O", 0.5247, 0.4163, 0.8561], ["O", 0.7718, 0.6524, 0.5183], ["Sc", 0.0807, 0.436, 0.5274], ["Sc", 0.5244, 0.2325, 0.8462], ["Sc", 0.4682, 0.7666, 0.9222], ["O", 0.2097, 0.4434, 0.3947], ["Sc", 0.9476, 0.6784, 0.5028], ["Sc", 0.8733, 0.2702, 0.8522], ["O", 0.3948, 0.9762, 0.5891], ["O", 0.0338, 0.37, 0.1689], ["O", 0.6495, 0.6713, 0.2718], ["O", 0.8209, 0.3362, 0.6996], ["N", 0.6096, 0.0989, 0.7204], ["O", 0.1303, 0.1201, 0.9861], ["Sc", 0.4729, 0.0088, 0.3512], ["Nd", 0.2547, 0.9051, 0.1872], ["O", 0.7757, 0.905, 0.6586], ["Nd", 0.9569, 0.0057, 0.0438], ["Sc", 0.7799, 0.4832, 0.6113], ["Sc", 0.1547, 0.3052, 0.037], ["Sc", 0.9424, 0.2055, 0.6005], ["O", 0.4847, 0.7693, 0.6955], ["Sc", 0.7194, 0.1163, 0.3149], ["N", 0.836, 0.8501, 0.1334], ["O", 0.8348, 0.6118, 0.9497], ["Sc", 0.7494, 0.7823, 0.9872], ["Sc", 0.574, 0.3213, 0.4268], ["Sc", 0.1377, 0.5238, 0.2375], ["Sc", 0.6667, 0.7594, 0.63], ["O", 0.7177, 0.4297, 0.4447], ["O", 0.0763, 0.3161, 0.6607], ["O", 0.4539, 0.4552, 0.1204], ["O", 0.3958, 0.0697, 0.2054], ["O", 0.8066, 0.1363, 0.9686], ["O", 0.2606, 0.3484, 0.8831], ["O", 0.2895, 0.1308, 0.4667], ["O", 0.4108, 0.3357, 0.355], ["O", 0.9014, 0.1115, 0.7474], ["N", 0.6186, 0.9796, 0.2356], ["O", 0.5894, 0.6535, 0.9876], ["O", 0.7618, 0.3769, 0.963], ["O", 0.0141, 0.6103, 0.129], ["Sc", 0.138, 0.4326, 0.7894], ["Sc", 0.1643, 0.6587, 0.0188], ["O", 0.8918, 0.7284, 0.3404], ["Sc", 0.921, 0.6728, 0.7972], ["O", 0.57, 0.1349, 0.4598], ["O", 0.0604, 0.9568, 0.2629], ["Sc", 0.2365, 0.2577, 0.3486], ["Sc", 0.71, 0.2556, 0.0841], ["O", 0.3391, 0.9054, 0.8653], ["O", 0.2388, 0.7988, 0.5432], ["Sc", 0.4277, 0.1644, 0.5938], ["O", 0.3858, 0.8515, 0.3434], ["O", 0.623, 0.2598, 0.2529], ["O", 0.2158, 0.4889, 0.0707], ["O", 0.045, 0.2537, 0.4136], ["O", 0.9761, 0.5094, 0.3906], ["O", 0.0848, 0.616, 0.8505], ["O", 0.223, 0.6885, 0.2128], ["Sc", 0.9213, 0.334, 0.299], ["Sc", 0.3781, 0.4735, 0.9595], ["O", 0.7236, 0.6113, 0.7418], ["O", 0.0105, 0.3709, 0.9216], ["Sc", 0.9099, 0.4788, 0.0538], ["N", 0.6049, 0.9051, 0.9105], ["Sc", 0.5287, 1.0, 0.0806], ["O", 0.8062, 0.4351, 0.1989], ["Sc", 0.6707, 0.5211, 0.8929], ["Sc", 0.239, 0.0559, 0.8562], ["Sc", 0.7723, 0.5679, 0.3351], ["Nd", 0.4547, 0.654, 0.2203], ["N", 0.5458, 0.1894, 0.0206], ["O", 0.4649, 0.346, 0.5796], ["O", 0.9521, 0.5388, 0.6284], ["O", 0.0082, 0.7648, 0.6556], ["Sc", 0.4786, 0.9595, 0.753], ["O", 0.6003, 0.8686, 0.4972], ["O", 0.0258, 0.0294, 0.5396], ["Sc", 0.6986, 0.0305, 0.5565], ["Sc", 0.2082, 0.9783, 0.5522], ["O", 0.2605, 0.2644, 0.1745]]}, "run_times": ["r²SCAN and HSE06 on the channel's crystal in our DFT code (4 atoms): 11 s on 16 vCPUs (Intel Xeon).", "melt, quench and vibrations of the glass with PET-MAD, 6 runs (102 atoms): 1,463 to 1,666 s each on 4 vCPUs (AMD EPYC, Intel Xeon).", "r²SCAN relaxation of the glass in our DFT code, 6 runs (102 atoms): 196 to 900 s each on 16 vCPUs (AMD EPYC, Intel Xeon).", "levels of the glass in our DFT code, once with HSE06 and twice with dielectric-dependent PBE0, 6 runs (102 atoms): 392 to 574 s each on 16 vCPUs (Intel Xeon).", "melt and quench of the insulator on the channel with PET-MAD, 10 runs (293 atoms): 1,364 to 2,075 s each on 16 vCPUs (AMD EPYC).", "r²SCAN relaxation of the stack in our DFT code, 10 runs (383 atoms): 501 to 1,733 s each on 16 vCPUs (Intel Xeon)."]}